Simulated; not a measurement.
{"material": "β-Al₀.₇₅Ga₁.₂₅O₃/β-Al₀.₂₅Ga₁.₇₅O₃ on β-Al₀.₇₅Ga₁.₂₅O₃(−201)", "family": "junctions of β-Ga₂O₃'s alloys", "design": {"substrate": "beta-Al0.75Ga1.25O3", "face": "-201", "first": "beta-Al0.75Ga1.25O3", "second": "beta-Al0.25Ga1.75O3"}, "junction": "β-Al₀.₇₅Ga₁.₂₅O₃/β-Al₀.₂₅Ga₁.₇₅O₃ on β-Al₀.₇₅Ga₁.₂₅O₃(−201)", "structure": "β-gallia", "substrate": "β-Al₀.₇₅Ga₁.₂₅O₃", "face": "(−201)", "method": {"program": "dft", "version": "0.2.0 for most permittivities and relaxations of superlattices", "settings": "PAW at 520 eV. Each layer is relaxed in r²SCAN as a strained bulk crystal. Its band edges are those of a dielectric-dependent hybrid, which is PBE0 with its share of exact exchange set once to the inverse of the layer's electronic permittivity in r²SCAN. r²SCAN adds the shifts from a finer k-mesh and from spin–orbit coupling. The potentials at the atoms of an r²SCAN superlattice line up the two layers, whose middles are held while the interfaces relax, and the barriers are the mean of its two interfaces'."}, "check_against_measurements": {"summary": "The barrier for electrons was compared with 10 measured junctions of β-(Al,Ga)₂O₃ on β-Ga₂O₃ (Bhuiyan et al., 2020, 2021 and 2023; Wakabayashi et al., 2018), each a valence offset from photoemission plus measured gaps, with up to 52% Al, which was rounded to eighths. Its mean error was 0.07 eV in a value and 0.12 eV in a change between two junctions, but nine of the ten come from one laboratory and are uncertain by 0.15 to 0.2 eV, and four are on (100), which isn't offered here since its calculated value depends by up to 0.2 eV on where the alloy's cell is cut. The barrier for holes, on which the type of alignment rests, failed its check, and the face's effect, alloys with In or more Al, other substrates and the gaps are unchecked.", "properties": {"barrier for electrons": {"bar": "met", "least_change_taken_as_resolved": "0.2 eV"}}, "failed": {"barrier for holes": "an error in a change of 0.133 eV, against a bar of 0.06 and 0.125 for predicting no change"}}, "warnings": "An alloy is one small ordered cell, the interfaces are undoped, and the atoms don't vibrate. Whether a layer could be grown, or would relax its strain, separate or take another structure, is untested.", "definitions": "The barrier for electrons is the second layer's conduction edge less the first's, and that for holes is the first's valence edge less the second's. Of the four methods, the last is the result, and the only one that the check against measurements speaks of. The substrate only sets the lattice in the plane. Strain is positive under tension, against a lattice that in an alloy is interpolated linearly between calculated ones.", "barriers_from_the_first_layer_into_the_second_eV": {"r²SCAN": {"electrons": -0.368, "holes": -0.013}, "HSE06": {"electrons": -0.346, "holes": -0.013}, "dielectric-dependent hybrid": {"electrons": -0.41, "holes": -0.117}, "that hybrid with spin–orbit coupling": {"electrons": -0.41, "holes": -0.117}}, "calculated_alignment": "straddling (type I)", "layers": [{"material": "β-Al₀.₇₅Ga₁.₂₅O₃", "is_an_ordered_model_of_an_alloy": true, "strains_along_the_cell_vectors_in_the_plane_percent": [0.0, 0.0], "principal_strains_in_the_plane_percent": [-0.0, 0.0], "strain_along_the_growth_percent": -0.1, "mean_bonds_A": {"Al–O": 1.936, "Ga–O": 1.988, "Ga–O in tetrahedra": 1.843}, "electronic_permittivity_r2scan": 3.45, "share_of_exact_exchange": 0.29, "orbitals_of_the_edges_r2scan": {"valence": {"O 2p": 0.985, "Ga 4p": 0.005}, "conduction": {"O 2s": 0.309, "O 2p": 0.052, "Al 3s": 0.131, "Ga 4s": 0.496, "Ga 4p": 0.011}}, "gap_eV": {"r²SCAN": 3.66, "HSE06": 4.795, "dielectric-dependent hybrid": 5.946, "that hybrid with spin–orbit coupling": 5.946}, "structure_before_relaxing_A": {"symbols": ["O", "O", "O", "O", "O", "O", "O", "O", "O", "O", "O", "O", "Al", "Al", "Al", "Ga", "Ga", "Ga", "Ga", "Ga"], "cell": [[14.530355, 0.0, 0.0], [0.0, 2.991, 0.0], [3.385299, 0.0, 4.632968]], "positions": [[3.248361, 0.0, 1.005354], [10.513539, 1.4955, 1.005354], [12.877612, 0.0, 1.019253], [5.612435, 1.4955, 1.019253], [8.104161, 0.0, 1.227737], [15.369338, 1.4955, 1.227737], [9.811494, 0.0, 3.405232], [2.546316, 1.4955, 3.405232], [5.038042, 0.0, 3.613715], [12.30322, 1.4955, 3.613715], [14.667293, 0.0, 3.627614], [7.402115, 1.4955, 3.627614], [4.960633, 0.0, 0.027798], [12.22581, 1.4955, 0.027798], [12.955022, 0.0, 4.60517], [5.689844, 1.4955, 4.60517], [14.525964, 0.0, 1.783693], [7.260786, 1.4955, 1.783693], [3.389691, 0.0, 2.849275], [10.654869, 1.4955, 2.849275]]}, "structure_after_relaxing_A": {"symbols": ["O", "O", "O", "O", "O", "O", "O", "O", "O", "O", "O", "O", "Al", "Al", "Al", "Ga", "Ga", "Ga", "Ga", "Ga"], "cell": [[14.530355, 0.0, 0.0], [0.0, 2.991, 0.0], [3.400521, 0.0, 4.628432]], "positions": [[3.30967, 0.0, 0.994753], [10.526318, 1.4955, 0.982603], [12.834397, -0.0, 0.978918], [5.634833, 1.4955, 0.960119], [8.169045, 0.0, 1.182758], [15.360986, 1.4955, 1.227506], [9.8053, -0.0, 3.434029], [2.484956, 1.4955, 3.448202], [5.045554, 0.0, 3.590169], [12.34493, 1.4955, 3.650314], [14.651813, -0.0, 3.663766], [7.463234, 1.4955, 3.630323], [4.983233, 0.0, 0.006579], [12.187072, 1.4955, 0.017286], [12.986384, 0.0, 4.624654], [5.713188, 1.4955, 4.613588], [14.468438, -0.0, 1.803399], [7.278857, 1.4955, 1.768512], [3.368653, -0.0, 2.856913], [10.691898, 1.4955, 2.849924]]}}, {"material": "β-Al₀.₂₅Ga₁.₇₅O₃", "is_an_ordered_model_of_an_alloy": true, "strains_along_the_cell_vectors_in_the_plane_percent": [-0.94, -1.06], "principal_strains_in_the_plane_percent": [-1.06, -0.94], "strain_along_the_growth_percent": 0.73, "mean_bonds_A": {"Al–O": 1.934, "Ga–O": 1.985, "Ga–O in tetrahedra": 1.839}, "electronic_permittivity_r2scan": 3.65, "share_of_exact_exchange": 0.274, "orbitals_of_the_edges_r2scan": {"valence": {"O 2p": 0.986, "Ga 3d": 0.007}, "conduction": {"O 2s": 0.316, "O 2p": 0.027, "Al 3s": 0.038, "Ga 4s": 0.603, "Ga 4p": 0.016}}, "gap_eV": {"r²SCAN": 3.279, "HSE06": 4.435, "dielectric-dependent hybrid": 5.419, "that hybrid with spin–orbit coupling": 5.419}, "structure_before_relaxing_A": {"symbols": ["O", "O", "O", "O", "O", "O", "O", "O", "O", "O", "O", "O", "Al", "Ga", "Ga", "Ga", "Ga", "Ga", "Ga", "Ga"], "cell": [[14.530355, 0.0, 0.0], [0.0, 2.991, 0.0], [3.433041, 0.0, 4.699491]], "positions": [[3.258721, 0.0, 1.01979], [10.523899, 1.4955, 1.01979], [12.888116, 0.0, 1.033888], [5.622938, 1.4955, 1.033888], [8.116812, 0.0, 1.245365], [15.38199, 1.4955, 1.245365], [9.846584, 0.0, 3.454126], [2.581407, 1.4955, 3.454126], [5.075281, 0.0, 3.665603], [12.340458, 1.4955, 3.665603], [14.704675, 0.0, 3.679702], [7.439497, 1.4955, 3.679702], [4.960919, 0.0, 0.028197], [12.226097, 1.4955, 0.028197], [13.002477, 0.0, 4.671294], [5.7373, 1.4955, 4.671294], [14.544344, 0.0, 1.809304], [7.279167, 1.4955, 1.809304], [3.419052, 0.0, 2.890187], [10.68423, 1.4955, 2.890187]]}, "structure_after_relaxing_A": {"symbols": ["O", "O", "O", "O", "O", "O", "O", "O", "O", "O", "O", "O", "Al", "Ga", "Ga", "Ga", "Ga", "Ga", "Ga", "Ga"], "cell": [[14.530355, 0.0, 0.0], [0.0, 2.991, 0.0], [3.390639, 0.0, 4.70547]], "positions": [[3.308941, -0.0, 0.99464], [10.498535, 1.4955, 1.032848], [12.885753, -0.0, 1.046234], [5.592701, 1.4955, 0.979456], [8.080588, -0.0, 1.257053], [15.396512, 1.4955, 1.236427], [9.763808, -0.0, 3.50522], [2.56544, 1.4955, 3.456443], [5.082587, -0.0, 3.635779], [12.285034, 1.4955, 3.662689], [14.670715, -0.0, 3.693401], [7.450061, 1.4955, 3.704212], [4.966899, -0.0, 0.004573], [12.237154, 1.4955, 0.017706], [12.924217, -0.0, 4.705011], [5.715327, 1.4955, 4.688907], [14.52828, -0.0, 1.839965], [7.205257, 1.4955, 1.847629], [3.42854, -0.0, 2.85318], [10.623593, 1.4955, 2.893329]]}}], "superlattice": {"thicknesses_A": {"β-Al₀.₂₅Ga₁.₇₅O₃": 14.1, "β-Al₀.₇₅Ga₁.₂₅O₃": 13.9}, "atoms_held": [1, 4, 7, 10, 13, 16, 19, 22, 25, 28, 31, 34, 37, 40, 43, 46, 49, 52, 55, 58, 61, 64, 67, 70, 73, 76, 79, 82, 85, 88, 91, 94, 97, 100, 103, 106, 109, 112, 115, 118], "structure_before_relaxing_A": {"symbols": ["O", "O", "O", "O", "O", "O", "O", "O", "O", "O", "O", "O", "O", "O", "O", "O", "O", "O", "O", "O", "O", "O", "O", "O", "O", "O", "O", "O", "O", "O", "O", "O", "O", "O", "O", "O", "Al", "Al", "Al", "Ga", "Ga", "Ga", "Ga", "Ga", "Ga", "Ga", "Ga", "Ga", "Ga", "Ga", "Ga", "Ga", "Ga", "Ga", "Ga", "Ga", "Ga", "Ga", "Ga", "Ga", "O", "O", "O", "O", "O", "O", "O", "O", "O", "O", "O", "O", "O", "O", "O", "O", "O", "O", "O", "O", "O", "O", "O", "O", "O", "O", "O", "O", "O", "O", "O", "O", "O", "O", "O", "O", "Al", "Al", "Al", "Al", "Al", "Al", "Al", "Al", "Al", "Ga", "Ga", "Ga", "Ga", "Ga", "Ga", "Ga", "Ga", "Ga", "Ga", "Ga", "Ga", "Ga", "Ga", "Ga"], "cell": [[14.530355, 0.0, 0.0], [0.0, 2.991, 0.0], [5.843125, 0.0, 28.001706]], "positions": [[3.308941, 0.0, 0.99464], [6.69958, 0.0, 5.70011], [10.090219, 0.0, 10.40558], [10.498535, 1.4955, 1.032848], [13.889174, 1.4955, 5.738318], [2.749458, 1.4955, 10.443788], [12.885753, 0.0, 1.046234], [1.746037, 0.0, 5.751704], [5.136676, 0.0, 10.457174], [5.592701, 1.4955, 0.979456], [8.98334, 1.4955, 5.684926], [12.373979, 1.4955, 10.390396], [8.080588, 0.0, 1.257053], [11.471227, 0.0, 5.962523], [14.861866, 0.0, 10.667993], [0.866157, 1.4955, 1.236427], [4.256796, 1.4955, 5.941897], [7.647435, 1.4955, 10.647367], [9.763808, 0.0, 3.50522], [13.154447, 0.0, 8.21069], [16.545086, 0.0, 12.91616], [2.56544, 1.4955, 3.456443], [5.956079, 1.4955, 8.161913], [9.346718, 1.4955, 12.867383], [5.082587, 0.0, 3.635779], [8.473226, 0.0, 8.341249], [11.863865, 0.0, 13.046719], [12.285034, 1.4955, 3.662689], [15.675673, 1.4955, 8.368159], [4.535957, 1.4955, 13.073629], [14.670715, 0.0, 3.693401], [3.530999, 0.0, 8.398871], [6.921638, 0.0, 13.104341], [7.450061, 1.4955, 3.704212], [10.8407, 1.4955, 8.409682], [14.231339, 1.4955, 13.115152], [4.966899, 0.0, 0.004573], [8.357538, 0.0, 4.710043], [11.748177, 0.0, 9.415513], [12.237154, 1.4955, 0.017706], [1.097438, 1.4955, 4.723176], [4.488077, 1.4955, 9.428646], [12.924217, 0.0, 4.705011], [16.314856, 0.0, 9.410481], [5.17514, 0.0, 14.115951], [5.715327, 1.4955, 4.688907], [9.105966, 1.4955, 9.394377], [12.496605, 1.4955, 14.099847], [14.52828, 0.0, 1.839965], [3.388564, 0.0, 6.545435], [6.779203, 0.0, 11.250905], [7.205257, 1.4955, 1.847629], [10.595896, 1.4955, 6.553099], [13.986535, 1.4955, 11.258569], [3.42854, 0.0, 2.85318], [6.819179, 0.0, 7.55865], [10.209818, 0.0, 12.26412], [10.623593, 1.4955, 2.893329], [14.014232, 1.4955, 7.598799], [2.874516, 1.4955, 12.304269], [13.481587, 0.0, 15.111163], [16.882108, 0.0, 19.739595], [5.752274, 0.0, 24.368027], [6.16788, 1.4955, 15.099013], [9.568401, 1.4955, 19.727445], [12.968922, 1.4955, 24.355877], [8.475959, 0.0, 15.095328], [11.87648, 0.0, 19.72376], [15.277001, 0.0, 24.352192], [15.80675, 1.4955, 15.076529], [4.676916, 1.4955, 19.704961], [8.077437, 1.4955, 24.333393], [3.810607, 0.0, 15.299168], [7.211128, 0.0, 19.9276], [10.611649, 0.0, 24.556032], [11.002548, 1.4955, 15.343916], [14.403069, 1.4955, 19.972348], [17.80359, 1.4955, 24.60078], [5.446862, 0.0, 17.550439], [8.847383, 0.0, 22.178871], [12.247904, 0.0, 26.807303], [12.656873, 1.4955, 17.564612], [16.057394, 1.4955, 22.193044], [19.457915, 1.4955, 26.821476], [15.217471, 0.0, 17.706579], [18.617992, 0.0, 22.335011], [7.488158, 0.0, 26.963443], [7.986492, 1.4955, 17.766724], [11.387013, 1.4955, 22.395156], [14.787534, 1.4955, 27.023588], [10.293375, 0.0, 17.780176], [13.693896, 0.0, 22.408608], [17.094417, 0.0, 27.03704], [17.635151, 1.4955, 17.746733], [6.505317, 1.4955, 22.375165], [9.905838, 1.4955, 27.003597], [15.15515, 0.0, 14.122989], [4.025316, 0.0, 18.751421], [7.425837, 0.0, 23.379853], [7.828634, 1.4955, 14.133696], [11.229155, 1.4955, 18.762128], [14.629676, 1.4955, 23.39056], [8.627946, 0.0, 18.741064], [12.028467, 0.0, 23.369496], [15.428988, 0.0, 27.997928], [15.885105, 1.4955, 18.729998], [19.285626, 1.4955, 23.35843], [8.155792, 1.4955, 27.986862], [10.11, 0.0, 15.919809], [13.510521, 0.0, 20.548241], [16.911042, 0.0, 25.176673], [17.450774, 1.4955, 15.884922], [6.32094, 1.4955, 20.513354], [9.721461, 1.4955, 25.141786], [13.54057, 0.0, 16.973323], [16.941091, 0.0, 21.601755], [5.811257, 0.0, 26.230187], [6.33346, 1.4955, 16.966334], [9.733981, 1.4955, 21.594766], [13.134502, 1.4955, 26.223198]]}, "structure_after_relaxing_A": {"symbols": ["O", "O", "O", "O", "O", "O", "O", "O", "O", "O", "O", "O", "O", "O", "O", "O", "O", "O", "O", "O", "O", "O", "O", "O", "O", "O", "O", "O", "O", "O", "O", "O", "O", "O", "O", "O", "Al", "Al", "Al", "Ga", "Ga", "Ga", "Ga", "Ga", "Ga", "Ga", "Ga", "Ga", "Ga", "Ga", "Ga", "Ga", "Ga", "Ga", "Ga", "Ga", "Ga", "Ga", "Ga", "Ga", "O", "O", "O", "O", "O", "O", "O", "O", "O", "O", "O", "O", "O", "O", "O", "O", "O", "O", "O", "O", "O", "O", "O", "O", "O", "O", "O", "O", "O", "O", "O", "O", "O", "O", "O", "O", "Al", "Al", "Al", "Al", "Al", "Al", "Al", "Al", "Al", "Ga", "Ga", "Ga", "Ga", "Ga", "Ga", "Ga", "Ga", "Ga", "Ga", "Ga", "Ga", "Ga", "Ga", "Ga"], "cell": [[14.530355, 0.0, 0.0], [0.0, 2.991, 0.0], [5.843125, 0.0, 28.001706]], "positions": [[3.324747, 0.0, 1.002593], [6.69958, 0.0, 5.70011], [10.0845, 0.0, 10.415691], [10.446732, 1.4955, 1.0354], [13.889174, 1.4955, 5.738318], [2.751482, 1.4955, 10.44148], [12.853069, -0.0, 1.073764], [1.746037, 0.0, 5.751704], [5.138392, 0.0, 10.456411], [5.624021, 1.4955, 0.987193], [8.98334, 1.4955, 5.684926], [12.373856, 1.4955, 10.386745], [8.131887, 0.0, 1.233381], [11.471227, 0.0, 5.962523], [14.863025, 0.0, 10.666965], [0.856583, 1.4955, 1.244456], [4.256796, 1.4955, 5.941897], [7.644744, 1.4955, 10.63905], [9.765675, 0.0, 3.512059], [13.154447, 0.0, 8.21069], [16.552658, 0.0, 12.907914], [2.563361, 1.4955, 3.456779], [5.956079, 1.4955, 8.161913], [9.295799, 1.4955, 12.888368], [5.081417, 0.0, 3.642345], [8.473226, 0.0, 8.341249], [11.831666, -0.0, 13.042717], [12.282714, 1.4955, 3.662904], [15.675673, 1.4955, 8.368159], [4.568183, 1.4955, 13.04462], [14.668303, -0.0, 3.695974], [3.530999, 0.0, 8.398871], [6.973874, 0.0, 13.099756], [7.454931, 1.4955, 3.695059], [10.8407, 1.4955, 8.409682], [14.218207, 1.4955, 13.108746], [4.988498, 0.0, 0.017611], [8.357538, 0.0, 4.710043], [11.746938, 0.0, 9.418393], [12.192918, 1.4955, 0.048193], [1.097438, 1.4955, 4.723176], [4.489057, 1.4955, 9.427472], [12.923298, -0.0, 4.705625], [16.314856, 0.0, 9.410481], [5.220435, 0.0, 14.08354], [5.716881, 1.4955, 4.68609], [9.105966, 1.4955, 9.394377], [12.477721, 1.4955, 14.087848], [14.513126, -0.0, 1.843433], [3.388564, 0.0, 6.545435], [6.781735, 0.0, 11.248505], [7.25201, 1.4955, 1.831529], [10.595896, 1.4955, 6.553099], [13.985731, 1.4955, 11.250394], [3.429635, 0.0, 2.862088], [6.819179, 0.0, 7.55865], [10.165721, -0.0, 12.279195], [10.620568, 1.4955, 2.894491], [14.014232, 1.4955, 7.598799], [2.889148, 1.4955, 12.300589], [13.466583, -0.0, 15.103884], [16.882108, 0.0, 19.739595], [5.75816, -0.0, 24.358021], [6.223223, 1.4955, 15.095024], [9.568401, 1.4955, 19.727445], [12.967136, 1.4955, 24.358131], [8.514848, 0.0, 15.063757], [11.87648, 0.0, 19.72376], [15.275923, -0.0, 24.352894], [15.7744, 1.4955, 15.068693], [4.676916, 1.4955, 19.704961], [8.077554, 1.4955, 24.336196], [3.756462, -0.0, 15.321932], [7.211128, 0.0, 19.9276], [10.610274, -0.0, 24.556538], [11.015543, 1.4955, 15.337408], [14.403069, 1.4955, 19.972348], [17.806357, 1.4955, 24.609957], [5.445007, -0.0, 17.542532], [8.847383, 0.0, 22.178871], [12.237531, -0.0, 26.814376], [12.659344, 1.4955, 17.564914], [16.057394, 1.4955, 22.193044], [19.513057, 1.4955, 26.801272], [15.218792, -0.0, 17.701318], [18.617992, 0.0, 22.335011], [7.522434, 0.0, 26.967885], [7.988426, 1.4955, 17.766199], [11.387013, 1.4955, 22.395156], [14.74989, 1.4955, 27.056053], [10.295673, 0.0, 17.777718], [13.693896, 0.0, 22.408608], [17.039653, -0.0, 27.042381], [17.629809, 1.4955, 17.75584], [6.505317, 1.4955, 22.375165], [9.918302, 1.4955, 27.00987], [15.132812, -0.0, 14.109646], [4.025316, 0.0, 18.751421], [7.42739, -0.0, 23.376344], [7.877026, 1.4955, 14.101563], [11.229155, 1.4955, 18.762128], [14.629182, 1.4955, 23.392195], [8.628301, -0.0, 18.739937], [12.028467, 0.0, 23.369496], [15.3806, -0.0, 28.03114], [15.88337, 1.4955, 18.733694], [19.285626, 1.4955, 23.35843], [8.176295, 1.4955, 27.999795], [10.127669, 0.0, 15.916036], [13.510521, 0.0, 20.548241], [16.90858, 0.0, 25.18053], [17.402557, 1.4955, 15.901083], [6.32094, 1.4955, 20.513354], [9.722211, 1.4955, 25.149467], [13.539997, -0.0, 16.965212], [16.941091, 0.0, 21.601755], [5.858354, 0.0, 26.215108], [6.336595, 1.4955, 16.963245], [9.733981, 1.4955, 21.594766], [13.117681, 1.4955, 26.227239]]}}, "run_times": ["r²SCAN relaxation of a strained layer in the DFT code, 2 runs (20 atoms): 37 to 56 s each on 16 vCPUs (AMD EPYC, Intel Xeon).", "r²SCAN bands and permittivity of a strained layer in the DFT code, 2 runs (20 atoms): 48 to 106 s each on 16 vCPUs (AMD EPYC).", "r²SCAN, HSE06, dielectric-dependent hybrid and spin–orbit levels of a strained layer in the DFT code, 2 runs (20 atoms): 46 to 89 s each on 16 vCPUs (AMD EPYC).", "r²SCAN relaxation of the superlattice (120 atoms): 65 s on 16 vCPUs (AMD EPYC)."]}